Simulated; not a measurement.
{"title": "First ligand exchange, on hydroxylated bixbyite In₂O₃(111), with 3.4 bridging OH per nm²: GaCl₃ monomer binds at O–H and loses Cl as HCl", "sort": "first ligand exchange", "process": "Steps of this sort occur in a precursor's half-cycle of atomic layer deposition. These molecules and this surface are one of many combinations that were calculated for comparison, and need not be a working process.", "equation": "O–H* + GaCl₃ → O–GaCl₂* + HCl", "notation": "A star marks what is bound to the surface. GaCl₃ arrives as a monomer. Such compounds can form dimers or chains, and the energies leave out what it takes to part those.", "surface": "hydroxylated bixbyite In₂O₃(111), with 3.4 bridging OH per nm²", "molecules": ["GaCl₃, gallium trichloride", "HCl, hydrogen chloride"], "series": [{"series": "on several surfaces: GaCl₃ monomer binds at X–H and loses Cl as HCl", "what_changes": "the surface", "here": "hydroxylated bixbyite In₂O₃(111), with 3.4 bridging OH per nm²"}, {"series": "on hydroxylated bixbyite In₂O₃(111), with 3.4 bridging OH per nm²: MCl₃ binds at O–H and loses Cl as HCl", "what_changes": "the central atom M", "here": "Ga (monomer)"}, {"series": "on hydroxylated bixbyite In₂O₃(111), with 3.4 bridging OH per nm²: GaL₃ binds at O–H and loses L as HL", "what_changes": "the ligand L", "here": "Cl (monomer)"}], "method": {"slab": "The slab was cut from the bulk crystal, with 3 trilayers, of which the lowest is held. Water was split on it, at places that were sought with the learned potential PET-MAD and ranked in r²SCAN+rVV10. Its back has the same ending, which is held too. The cell has r²SCAN+rVV10's own lattice constants. For this record DFT relaxed all but the 49 held atoms of the slab's 138 (In₄₈H₁₂O₇₈), in a periodic cell of 14.32 by 14.32 Å at 120° (1.78 nm²) that is 25 Å high.", "dft": "Plane-wave PAW DFT in our DFT code, with a cutoff of 540 eV (around which the plane waves fade out), the Γ point alone, Gaussian smearing of 0.01 eV and a dipole correction. Each gas is one molecule in a box, at the same cutoff. Structures were converged on r²SCAN+rVV10's own forces, to 0.03 eV/Å unless a doubt says otherwise, by our optimiser, in which a learned potential only chooses the next point. Each energy is then a single point with a search for lower electronic states, magnetic ones included. The values in HSE06-D3(BJ), rev-vdW-DF2, RPBE and ωB97M-V are such single points on r²SCAN+rVV10's structures, and not those methods' own minima or saddles. RPBE has no dispersion term, so can put a state that dispersion binds, as it does a large adsorbed molecule, far too high.", "search": "Paths were searched with the potential PET-MAD (PET-MAD-S 1.6, learned from r²SCAN without spin), with D3(BJ) added. From 28 choices of reacting atoms it relaxed 200 poses with the bonds half made, tried to climb from 33 of them to saddles, and drove the bonds from 20 other starts, and found 15 paths, repeats included. The choices were of these sorts: at an OH bonded to two In, with that group's own hydrogen; at an OH bonded to three In, with that group's own hydrogen; at an OH bonded to three In, with the proton of a neighbour, an OH bonded to three In; at an OH bonded to three In, with the proton of a neighbour, an OH bonded to two In; at an OH bonded to two In, with the proton of a neighbour, an OH bonded to three In; at an O atom bonded to three In, with the proton of a neighbour, an OH bonded to two In; at an OH bonded to two In, with that group's own hydrogen, from a start that also touches an O atom bonded to four In; at an OH bonded to three In, with that group's own hydrogen, from a start that also touches an OH bonded to three In; and 2 more. A second learned potential made 149 further searches for saddles and relaxed 200 poses of the adsorbed gas. 5 of the lowest paths were then tried in DFT. The record gives one that runs downhill from the gas if there is one, and otherwise the lowest, preferring those without side reactions. Each saddle has a negative curvature in DFT, and was followed down on both sides. A lower path, or another reaction altogether, may exist. Any barrier between the gas and the path's start wasn't searched for in DFT.", "zero_point_terms": "They are harmonic, from the vibrations of 12 atoms at and around the reacting bonds, with all the others held. Each is for r²SCAN+rVV10's own states, and needn't suit a method whose value is between others. ", "warnings": "The optimiser's points go through the program's interface for dynamics, which can warn of a trajectory's energy whenever the search jumps to an unrelated structure. A real change of electronic state at a given structure shows against its single point, and is then listed as a doubt."}, "known_errors": ["This sort of step missed our check against measurements. Against 4 measured apparent activation energies, of silanes with silica's OH and of water with Al–CH₃, with zero-point terms added, r²SCAN+rVV10 was off by 0.27 eV on average (31% of their mean size), and too low in 2. On the same structures the error was 0.26 eV (30%) in HSE06-D3(BJ), 0.28 eV (33%) in rev-vdW-DF2, 0.48 eV (56%) in RPBE. Of 5 differences over 0.3 eV between those cases, r²SCAN+rVV10 had the right sign in 3, and was off by 0.45 eV (55%) on average. One reference was measured in supercritical CO₂, and one is our slope through two measured rates. No barrier of a metal precursor, or on a nitride, was checked. As a rough test of energies, one molecule's ligand exchanges in r²SCAN+rVV10 released this share of a whole cycle's measured heat, which includes the film's condensation: 72% for Al₂O₃.", "In 97 random steps of this kind, searched with one potential, a second search with twice the tries found a path more than 0.1 eV lower, or one with no barrier, in 16, where barriers averaged 0.9 eV. Three slower ones hadn't ended, and neither search can find a mechanism that wasn't among its routes.", "On our structures, mostly of non-metals, VASP's single points repeated 133 of r²SCAN+rVV10's barriers to 0.008 eV on average (1% of their mean size), and 159 reaction energies to 0.012 eV (1%). A finer k-mesh moved such values by under 0.01 eV on average (under 1%), and by 0.17 eV at most.", "Energies are electronic ones, extrapolated to no smearing, with no zero-point, thermal or entropy terms and no spin–orbit coupling. They hold for this slab and coverage, and the slab's size wasn't varied for this case."], "doubts": ["Some of these results are doubtful; see the notes after them."], "reacting_bonds": {"site_and_mechanism": "at an OH bonded to two In, with the proton of a neighbour, an OH bonded to three In", "bonds_to_form": ["H134–Cl140", "Ga139–O130"], "bonds_to_break": ["O128–H134"], "bonds_free_to_break_or_stay": ["Ga139–Cl140"]}, "outcome": "Three saddles were found on the path. The path's largest rise is from intermediate 3 to the products apart.", "values": [{"quantity": "barrier, for a part of the step", "definition": "The energy of saddle 3 less that of the adsorbed complex. It's the path's largest rise from a minimum to a later saddle. The path itself starts 0.32 eV above the latter, and no barrier between those two was calculated.", "eV": {"r²SCAN+rVV10": 1.49, "HSE06-D3(BJ)": 1.46, "rev-vdW-DF2": 1.38, "RPBE": 1.4, "ωB97M-V": 1.64}, "agreement": "The slab's 4 methods with dispersion span 0.26 eV, or 17% of r²SCAN+rVV10's value.", "zero_point_term_to_add_eV": {"r²SCAN+rVV10": -0.09}}, {"quantity": "saddle's energy from the gas, for a part of the step", "definition": "The energy of saddle 3 less that of the reactants apart. It's negative where the saddle lies below the gas's level.", "eV": {"r²SCAN+rVV10": -1.24, "HSE06-D3(BJ)": -1.36, "rev-vdW-DF2": -0.91, "RPBE": 0.18, "ωB97M-V": -1.09}, "agreement": "The slab's 4 methods with dispersion agree on the sign, and span 0.45 eV, or 36% of r²SCAN+rVV10's value. RPBE, without dispersion, has the opposite sign to r²SCAN+rVV10.", "zero_point_term_to_add_eV": {"r²SCAN+rVV10": -0.04}}, {"quantity": "reverse barrier, for a part of the step, with further reactions", "definition": "The energy of saddle 3 less that of intermediate 3. It's the largest such rise on the way back from the path's end. It isn't that of the equation as written, since other bonds have changed too (in intermediate 3, O125–H134 formed).", "eV": {"r²SCAN+rVV10": 1.52, "HSE06-D3(BJ)": 1.55, "rev-vdW-DF2": 1.36, "RPBE": 1.32, "ωB97M-V": 1.65}, "agreement": "The slab's 4 methods with dispersion span 0.29 eV, or 19% of r²SCAN+rVV10's value.", "zero_point_term_to_add_eV": {"r²SCAN+rVV10": -0.12}}, {"quantity": "largest rise, with further reactions", "definition": "Each method's own largest rise from one state to a later one, between the reactants and the products, among the states that it calculated. In r²SCAN+rVV10 it's from intermediate 3 to the products apart. It isn't that of the equation as written, since other bonds have changed too (in intermediate 3, O125–H134 formed).", "eV": {"r²SCAN+rVV10": 1.64, "HSE06-D3(BJ)": 1.64, "rev-vdW-DF2": 1.39, "RPBE": 1.4, "ωB97M-V": 1.64}, "agreement": "The slab's 4 methods with dispersion span 0.25 eV, or 15% of r²SCAN+rVV10's value.", "zero_point_term_to_add_eV": {"r²SCAN+rVV10": -0.16}}, {"quantity": "adsorption energy", "definition": "The energy of the adsorbed complex less that of the reactants apart. It's negative where the gas binds, before it reacts. Only places near the reacting sites were searched.", "eV": {"r²SCAN+rVV10": -2.73, "HSE06-D3(BJ)": -2.82, "rev-vdW-DF2": -2.28, "RPBE": -1.22, "ωB97M-V": -2.73}, "agreement": "The slab's 4 methods with dispersion agree on the sign, and span 0.54 eV, or 20% of r²SCAN+rVV10's value. RPBE, without dispersion, has the same sign as r²SCAN+rVV10.", "zero_point_term_to_add_eV": {"r²SCAN+rVV10": 0.05}}, {"quantity": "reaction energy", "definition": "The energy of the products apart less that of the reactants apart. It's negative where the step releases energy. The surface after was relaxed from this path's end, and may not be in its lowest form.", "eV": {"r²SCAN+rVV10": -1.12, "HSE06-D3(BJ)": -1.27, "rev-vdW-DF2": -0.89, "RPBE": -0.35, "ωB97M-V": -1.1}, "agreement": "The slab's 4 methods with dispersion agree on the sign, and span 0.38 eV, or 34% of r²SCAN+rVV10's value. RPBE, without dispersion, has the same sign as r²SCAN+rVV10.", "zero_point_term_to_add_eV": {"r²SCAN+rVV10": -0.07}}, {"quantity": "reaction energy before anything leaves", "definition": "The energy of the path's end less that of the reactants apart.", "eV": {"r²SCAN+rVV10": -1.3, "HSE06-D3(BJ)": -1.47, "rev-vdW-DF2": -1.05, "RPBE": -0.41, "ωB97M-V": -1.25}, "agreement": "The slab's 4 methods with dispersion agree on the sign, and span 0.42 eV, or 32% of r²SCAN+rVV10's value. RPBE, without dispersion, has the same sign as r²SCAN+rVV10.", "zero_point_term_to_add_eV": {"r²SCAN+rVV10": -0.04}}, {"quantity": "desorption energy of what leaves", "definition": "The energy of the products apart less that of the path's end. It includes the surface's relaxation afterwards, and no barrier to it was searched for.", "eV": {"r²SCAN+rVV10": 0.18, "HSE06-D3(BJ)": 0.2, "rev-vdW-DF2": 0.16, "RPBE": 0.06, "ωB97M-V": 0.15}, "agreement": "The slab's 4 methods with dispersion agree on the sign, and span 0.05 eV, or 28% of r²SCAN+rVV10's value. RPBE, without dispersion, has the same sign as r²SCAN+rVV10.", "zero_point_term_to_add_eV": {"r²SCAN+rVV10": -0.04}}], "notes": ["Where two minima follow each other on the path, the saddle between them wasn't located. They can differ in conformation or in bonding.", "A separate search over sites and conformers found no product of this equation alone that lies more than 0.05 eV below this path's.", "No rate is given, since the barrier or the vibrations that were calculated don't support one."], "states": {"about": "All of these are r²SCAN+rVV10's, unless a key names another method. An atom's number is its place in the cell, and a bonded neighbour is any atom within about 1.3 times the sum of the covalent radii, which at a saddle can be a mere contact. Energies count from the surface before the step, with any arriving gas far away. An imaginary wavenumber is from DFT's curvature along a direction that the optimiser's model gave, so its size is a lower limit. Stiff vibrations are the harmonic ones above 1300 cm⁻¹, of the atoms around the reacting bonds alone. A slab's gap and edges are those of the whole thin slab at its k-points, surface states and underside included, so they aren't the material's own. Where a molecule has no bound empty level, its LUMO is a state of its box. The dipole is the whole cell's, and is positive where its positive end is on top.", "in_order": [{"state": "the surface before the step", "is": "a minimum", "lengths_Å": {"O128–H134": 0.96}, "stiff_vibrations_per_cm": [3814, 3834], "bonded_neighbours_Å": {"O128": "H134 0.96, In108 2.28, In115 2.31, In105 2.43", "O130": "H138 0.96, In115 2.25, In109 2.29", "H134": "O128 0.96"}, "bader_charges_e": {"O128": -1.26, "O130": -1.25, "H134": 0.57}, "gap_eV": {"r²SCAN+rVV10": 1.77, "HSE06-D3(BJ)": 2.74}, "band_edges_from_the_vacuum_eV": {"r²SCAN+rVV10": {"highest_filled": -5.76, "lowest_empty": -4.0}, "HSE06-D3(BJ)": {"highest_filled": -6.43, "lowest_empty": -3.69}}, "dipole_e_Å": 0.02}, {"state": "the arriving gas", "is": "a molecule of GaCl₃", "lengths_Å": {"Ga139–Cl140": 2.1}, "bonded_neighbours_Å": {"Ga139": "Cl140 2.10, Cl141 2.10, Cl142 2.10", "Cl140": "Ga139 2.10"}, "bader_charges_e": {"Ga139": 1.61, "Cl140": -0.54}, "homo_lumo_gap_eV": {"r²SCAN+rVV10": 5.66, "HSE06-D3(BJ)": 6.6}}, {"state": "the adsorbed complex", "is": "a minimum off the path, the lowest that was found with the gas whole, which may lie at another site", "energy_eV": -2.73, "lengths_Å": {"Ga139–Cl140": 2.21, "Ga139–O124": 1.86, "Cl141–In114": 3.04}, "stiff_vibrations_per_cm": [3712, 3806], "bonded_neighbours_Å": {"In114": "O122 2.11, O123 2.12, O89 2.12, O95 2.27, O124 2.31, Cl141 3.04", "O124": "Ga139 1.86, In107 2.24, In115 2.30, In114 2.31", "Ga139": "O124 1.86, Cl142 2.17, Cl141 2.17, Cl140 2.21", "Cl140": "Ga139 2.21", "Cl141": "Ga139 2.17, In114 3.04"}, "bader_charges_e": {"In114": 1.91, "O124": -1.3, "Ga139": 1.72, "Cl140": -0.65, "Cl141": -0.6, "sum over the atoms from the gas": -0.14}, "gap_eV": {"r²SCAN+rVV10": 1.78, "HSE06-D3(BJ)": 2.76}, "dipole_e_Å": -0.79, "other_bonds_since_the_reactants": "In114–Cl141 and O124–Ga139 formed"}, {"state": "the path's start", "is": "a minimum", "energy_eV": -2.41, "lengths_Å": {"H134–Cl140": 2.28, "Ga139–O130": 1.87, "O128–H134": 0.97, "Ga139–Cl140": 2.17}, "other_bonds_since_the_reactants": "In104–Cl142 formed, and In109–O130 parted"}, {"state": "saddle 1", "is": "a saddle", "energy_eV": -1.33, "lengths_Å": {"H134–Cl140": 2.54, "Ga139–O130": 1.99, "O128–H134": 0.97, "Ga139–Cl140": 2.38}, "angles_deg": {"O128–H134–Cl140": 104, "Ga139–Cl140–H134": 57, "Cl140–Ga139–O130": 153}, "imaginary_wavenumber_per_cm": 25, "stiff_vibrations_per_cm": [3642, 3706], "bonded_neighbours_Å": {"O128": "H134 0.97, Ga139 2.09, In108 2.30, In105 2.36", "O130": "H138 0.97, Ga139 1.99, In115 2.10", "H134": "O128 0.97", "Ga139": "O130 1.99, O128 2.09, Cl142 2.15, Cl141 2.21, Cl140 2.38", "Cl140": "Ga139 2.38"}, "bader_charges_e": {"O128": -1.26, "O130": -1.24, "H134": 0.58, "Ga139": 1.77, "Cl140": -0.68}, "gap_eV": {"r²SCAN+rVV10": 1.75, "HSE06-D3(BJ)": 2.67}, "dipole_e_Å": -1.69, "other_bonds_since_the_reactants": "In109–O130 and In115–O128 parted"}, {"state": "intermediate 1", "is": "a minimum", "energy_eV": -1.43, "lengths_Å": {"H134–Cl140": 2.16, "Ga139–O130": 2.0, "O128–H134": 0.98, "Ga139–Cl140": 2.41}, "other_bonds_since_the_reactants": "O128–Ga139 formed, and In109–O130 and In115–O128 parted"}, {"state": "saddle 2", "is": "a saddle", "energy_eV": -1.39, "lengths_Å": {"H134–Cl140": 1.94, "Ga139–O130": 1.94, "O128–H134": 1.01, "Ga139–Cl140": 2.79}, "angles_deg": {"O128–H134–Cl140": 146, "Ga139–Cl140–H134": 51, "Cl140–Ga139–O130": 159}, "imaginary_wavenumber_per_cm": 71, "stiff_vibrations_per_cm": [2895, 3736], "bonded_neighbours_Å": {"O128": "H134 1.01, Ga139 1.94, In108 2.34, In105 2.35", "O130": "H138 0.97, Ga139 1.94, In115 2.12", "H134": "O128 1.01", "Ga139": "O128 1.94, O130 1.94, Cl142 2.13, Cl141 2.19, Cl140 2.79", "Cl140": "Ga139 2.79"}, "bader_charges_e": {"O128": -1.3, "O130": -1.25, "H134": 0.59, "Ga139": 1.79, "Cl140": -0.71}, "gap_eV": {"r²SCAN+rVV10": 1.53, "HSE06-D3(BJ)": 2.39}, "dipole_e_Å": -1.61, "other_bonds_since_the_reactants": "O128–Ga139 formed, and In109–O130 and In115–O128 parted"}, {"state": "intermediate 2", "is": "a minimum", "energy_eV": -1.59, "lengths_Å": {"H134–Cl140": 2.06, "Ga139–O130": 1.87, "O128–H134": 1.0, "Ga139–Cl140": 3.78}, "other_bonds_since_the_reactants": "In116–Cl140 and O128–Ga139 formed, and In109–O130 and In115–O128 parted"}, {"state": "saddle 3", "is": "a saddle", "energy_eV": -1.24, "lengths_Å": {"H134–Cl140": 1.41, "Ga139–O130": 1.89, "O128–H134": 1.5, "Ga139–Cl140": 3.31}, "angles_deg": {"O128–H134–Cl140": 171, "Ga139–Cl140–H134": 38, "Cl140–Ga139–O130": 162}, "imaginary_wavenumber_per_cm": 187, "stiff_vibrations_per_cm": [1373, 3714], "bonded_neighbours_Å": {"O128": "Ga139 1.86, In108 2.26, In105 2.29", "O130": "H138 0.97, Ga139 1.89, In115 2.15", "H134": "Cl140 1.41", "Ga139": "O128 1.86, O130 1.89, Cl142 2.13, Cl141 2.18", "Cl140": "H134 1.41"}, "bader_charges_e": {"O128": -1.29, "O130": -1.25, "H134": 0.43, "Ga139": 1.79, "Cl140": -0.51}, "gap_eV": {"r²SCAN+rVV10": 1.63, "HSE06-D3(BJ)": 2.61}, "dipole_e_Å": -1.26, "other_bonds_since_the_reactants": "O128–Ga139 formed, and In109–O130 and In115–O128 parted"}, {"state": "intermediate 3", "is": "a minimum", "energy_eV": -2.76, "lengths_Å": {"H134–Cl140": 2.46, "Ga139–O130": 1.9, "O128–H134": 3.39, "Ga139–Cl140": 4.13}, "stiff_vibrations_per_cm": [3559, 3789], "bonded_neighbours_Å": {"O128": "Ga139 1.84, In108 2.19, In105 2.23, In115 2.35", "O130": "H138 0.96, Ga139 1.90, In115 2.23", "H134": "O125 0.97", "Ga139": "O128 1.84, O130 1.90, Cl142 2.14, Cl141 2.17", "Cl140": "In116 2.51"}, "bader_charges_e": {"O128": -1.32, "O130": -1.25, "H134": 0.6, "Ga139": 1.79, "Cl140": -0.68}, "gap_eV": {"r²SCAN+rVV10": 1.78, "HSE06-D3(BJ)": 2.75}, "dipole_e_Å": -1.16, "other_bonds_since_the_reactants": "In102–O131, In116–Cl140, O125–H134 and O128–Ga139 formed, and In109–O130 parted"}, {"state": "the path's end", "is": "a minimum", "energy_eV": -1.3, "lengths_Å": {"H134–Cl140": 1.29, "Ga139–O130": 1.89, "O128–H134": 5.02, "Ga139–Cl140": 4.3}, "stiff_vibrations_per_cm": [2770, 3785], "bonded_neighbours_Å": {"O128": "Ga139 1.83, In108 2.18, In105 2.26, In115 2.38", "O130": "H138 0.96, Ga139 1.89, In115 2.23", "H134": "Cl140 1.29", "Ga139": "O128 1.83, O130 1.89, Cl142 2.15, Cl141 2.18", "Cl140": "H134 1.29"}, "bader_charges_e": {"O128": -1.31, "O130": -1.25, "H134": 0.32, "Ga139": 1.8, "Cl140": -0.36}, "gap_eV": {"r²SCAN+rVV10": 1.71, "HSE06-D3(BJ)": 2.69}, "dipole_e_Å": -1.28, "other_bonds_since_the_reactants": "O128–Ga139 formed, and In109–O130 parted"}, {"state": "the surface after the step", "is": "a minimum", "lengths_Å": {"Ga139–O130": 1.89}, "stiff_vibrations_per_cm": [3781], "bonded_neighbours_Å": {"O128": "Ga139 1.84, In108 2.18, In105 2.25, In115 2.37", "O130": "H138 0.97, Ga139 1.89, In115 2.23", "Ga139": "O128 1.84, O130 1.89, Cl142 2.13, Cl141 2.19"}, "bader_charges_e": {"O128": -1.31, "O130": -1.25, "Ga139": 1.79}, "gap_eV": {"r²SCAN+rVV10": 1.71, "HSE06-D3(BJ)": 2.69}, "band_edges_from_the_vacuum_eV": {"r²SCAN+rVV10": {"highest_filled": -6.61, "lowest_empty": -4.91}, "HSE06-D3(BJ)": {"highest_filled": -7.31, "lowest_empty": -4.62}}, "dipole_e_Å": -0.9, "other_bonds_since_the_reactants": "O128–Ga139 formed, and In109–O130 parted"}, {"state": "the leaving gas", "is": "a molecule of HCl", "lengths_Å": {"H134–Cl140": 1.28}, "stiff_vibrations_per_cm": [2970], "bonded_neighbours_Å": {"H134": "Cl140 1.28", "Cl140": "H134 1.28"}, "bader_charges_e": {"H134": 0.29, "Cl140": -0.29}, "homo_lumo_gap_eV": {"r²SCAN+rVV10": 7.77, "HSE06-D3(BJ)": 8.29}}]}, "structures": {"about": "Positions in Å of the reacting groups and the atoms that hold them, with the vacuum along +z. The slab is periodic in its plane, so two bonded atoms may be printed a cell apart. The minima and saddles are r²SCAN+rVV10's.", "the path's start": "In104 2.08 9.08 14.01; In105 5.38 9.41 14.12; In108 7.19 12.39 14.21; In115 3.78 12.59 14.39; O128 5.54 11.45 15.33; O130 2.69 12.15 16.30; H134 5.49 11.26 16.28; H138 2.59 13.00 16.74; Ga139 2.58 10.79 17.58; Cl140 4.56 9.99 17.93; Cl141 1.62 11.66 19.29; Cl142 1.30 9.23 16.66", "saddle 1": "In104 2.11 9.11 13.97; In105 5.38 9.40 14.11; In108 7.22 12.38 14.22; In115 3.73 12.67 14.30; O128 5.87 11.15 15.62; O130 3.48 12.06 16.29; H134 6.56 10.64 16.07; H138 3.04 12.78 16.76; Ga139 5.11 11.89 17.42; Cl140 7.42 12.23 17.86; Cl141 4.61 13.87 18.28; Cl142 4.70 10.05 18.46", "saddle 2": "In104 2.10 9.10 13.97; In105 5.38 9.37 14.10; In108 7.22 12.38 14.20; In115 3.74 12.68 14.30; O128 5.90 11.08 15.62; O130 3.61 12.32 16.39; H134 6.65 10.60 16.10; H138 3.48 13.21 16.74; Ga139 5.12 11.54 17.33; Cl140 7.63 10.40 17.77; Cl141 5.86 13.43 18.16; Cl142 4.17 9.96 18.40", "saddle 3": "In104 2.10 9.10 13.97; In105 5.40 9.42 14.17; In108 7.19 12.36 14.29; In115 3.74 12.68 14.24; O128 5.88 11.11 15.64; O130 3.36 12.37 16.33; H134 6.86 10.41 16.54; H138 3.31 13.28 16.65; Ga139 4.86 11.54 17.13; Cl140 7.72 9.92 17.55; Cl141 5.85 13.18 18.17; Cl142 4.12 9.84 18.18", "the path's end": "In104 2.10 9.09 13.95; In105 5.38 9.44 14.14; In108 7.17 12.38 14.21; In115 3.80 12.62 14.36; O128 5.59 11.36 15.31; O130 3.35 12.25 16.52; H134 4.59 10.47 20.14; H138 3.18 13.10 16.93; Ga139 5.01 11.50 17.04; Cl140 4.46 11.06 21.28; Cl141 6.22 12.94 18.13; Cl142 4.74 9.60 18.00"}, "notes_on_the_results": {"doubts": ["By intermediate 3, O125–H134 formed too. The equation doesn't show that, and the energies include it."]}, "run_times": ["search for the step's paths with the learned potential PET-MAD and D3(BJ) (142 atoms): 9,108 s on 16 vCPUs (AMD EPYC).", "first guesses at the step's saddles with the learned potential PET-MAD and D3(BJ) (142 atoms): 522 s on 16 vCPUs (AMD EPYC).", "searches for saddles and their ends with a learned potential, and not DFT, 3 runs (142 atoms): 36 to 380 s each on one shared H100.", "turning groups about their bonds, with no energies: 2 s on 4 vCPUs (AMD EPYC).", "relaxations with a learned potential, and not DFT, 2 runs (140 to 142 atoms): 27 to 41 s each on one shared H100.", "checks of the proposed structures with the learned potential PET-MAD and D3(BJ), 2 runs (142 atoms): 54 to 406 s each on 8 vCPUs (AMD EPYC).", "r²SCAN+rVV10 relaxation in our DFT code, with the learned potential PET-MAD choosing the steps, 10 runs (138 to 142 atoms): 49 to 308 s each on 16 vCPUs (AMD EPYC, Intel Xeon).", "r²SCAN+rVV10 single point in our DFT code, with a search for lower electronic states, 18 runs (138 to 142 atoms): 71 to 243 s each on 16 vCPUs (AMD EPYC, AMD EPYC 9755, Intel Xeon, Intel Xeon 6975P-C).", "r²SCAN+rVV10 relaxation of a molecule in our DFT code, with the learned potential PET-MAD choosing the steps, 2 runs (2 to 4 atoms): 14 to 26 s each on 8 vCPUs (AMD EPYC, Intel Xeon).", "r²SCAN+rVV10 single point of a molecule in our DFT code, with a search for lower electronic states, 2 runs (2 to 4 atoms): 21 to 29 s each on 8 vCPUs (AMD EPYC 9755, Intel Xeon).", "r²SCAN+rVV10 search for saddles and their ends in our DFT code, with the learned potential PET-MAD choosing the steps (142 atoms): 10,322 s on 16 vCPUs (AMD EPYC).", "search for the lowest product with the learned potential PET-MAD and D3(BJ) (142 atoms): 424 s on 16 vCPUs (Intel Xeon).", "rev-vdW-DF2 single point of a molecule in our DFT code, with a search for lower electronic states, 2 runs (2 to 4 atoms): 12 to 19 s each on 8 vCPUs (AMD EPYC, AMD EPYC 9755).", "RPBE single point of a molecule in our DFT code, with a search for lower electronic states, 2 runs (2 to 4 atoms): 10 to 12 s each on 8 vCPUs (AMD EPYC, Intel Xeon).", "HSE06-D3(BJ) single point of a molecule in our DFT code, with a search for lower electronic states, 2 runs (2 to 4 atoms): 10 to 23 s each on 8 vCPUs (AMD EPYC, AMD EPYC 9755).", "ωB97M-V single point of a molecule in our DFT code, with a search for lower electronic states, 2 runs (2 to 4 atoms): 46 to 52 s each on 8 vCPUs (AMD EPYC, Intel Xeon).", "rev-vdW-DF2 single point in our DFT code, with a search for lower electronic states (138 atoms): 287 s on 16 vCPUs (Intel Xeon).", "RPBE single point in our DFT code, with a search for lower electronic states (138 atoms): 46 s on 16 vCPUs (Intel Xeon).", "HSE06-D3(BJ) single point in our DFT code, with a search for lower electronic states (138 atoms): 18 s on one H100.", "ωB97M-V single point in our DFT code, with a search for lower electronic states (138 atoms): 41 s on one H100.", "rev-vdW-DF2 single points on 7 structures in our DFT code, with a search for lower electronic states (142 atoms): 505 s on 16 vCPUs (AMD EPYC).", "RPBE single points on 7 structures in our DFT code, with a search for lower electronic states (142 atoms): 612 s on 16 vCPUs (AMD EPYC 9755).", "HSE06-D3(BJ) single points on 7 structures in our DFT code, with a search for lower electronic states (142 atoms): 126 s on one H100.", "ωB97M-V single points on 7 structures in our DFT code, with a search for lower electronic states (142 atoms): 323 s on one H100.", "r²SCAN+rVV10 force constants by finite differences in our DFT code, 8 runs (138 to 142 atoms): 659 to 1,580 s each on 16 vCPUs (AMD EPYC, AMD EPYC 9755, Intel Xeon).", "r²SCAN+rVV10 force constants by finite differences in our DFT code, 2 runs (2 to 4 atoms): 47 to 185 s each on 8 vCPUs (Intel Xeon)."]}